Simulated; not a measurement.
{"formula": "Ba3TmRu2O9", "space_group": "P6_3/mmc", "property": "Mössbauer parameters", "of": {"nucleus": "99Ru"}, "method": {"name": "r²SCAN", "program": "our DFT code", "known_error": "In our tests its isomer shifts missed 11 measured ones by 0.06 mm/s on average, of a range of 1.9."}, "notes": ["The parameters are for atoms at rest. Velocities are for the γ ray of 89.4 keV. The coupling is eQVzz, for the excited level's tabulated quadrupole moment Q of +231 mb (Stone, IAEA, INDC(NDS)-0833, 2021).", "The hyperfine field rests on the calculated magnetic order, leaves out its orbital and dipolar parts, which can be as large, and isn't given as a value. In our tests on two oxides, with parallel spins, it was 0.9 and 2.9 times the measured one.", "The isomer shift is against Ru metal, from the density at the nucleus by a straight line that is fitted to the measured shifts of 11 sites. Four of those are complex ions, which we calculated in salts of our own choice. We haven't compared this nucleus's calculated couplings with measured ones. Any hyperfine field from the 4f moments of Tm is left out.", "The gradients are those of the magnetic state, whose order, uneven filling of the orbitals or slight distortion can give a site a gradient or an asymmetry that the structure's symmetry forbids.", "The gradient at Ru depends on how its open d shell is filled, which spin–orbit coupling, left out here, can change. In our tests on four salts of Fe with nearly degenerate d orbitals, the splittings were mostly 1.6 to 3 times too large.", "The remaining notes are on the crystal's structure and ground state.", "Tm is calculated as trivalent, with its 4f electrons held in the core, so their moment and levels are left out. Its PAW file is pslibrary's, regenerated with an added f projector that was set by agreement with VASP.", "Tm's empty 4f level may really lie below the conduction band, and narrow the gap.", "r²SCAN can choose the wrong magnetic order, or give one to a crystal that really has none."], "caution": "The crystal's structure or ground state is in some doubt; see the notes after the results.", "values": {"sites": {"Ru": {"isomer_shift_mm_per_s": -0.07, "quadrupole_coupling_mm_per_s": -0.73, "Vzz_1e21_V_per_m2": -9.43, "asymmetry": 0, "Vzz_axis": "along c", "contact_hyperfine_field_T": null}}}, "structure": {"cell": {"a": 5.886, "c": 14.348}, "sites": [["Ba", "2b", 0, 0, 0.25], ["Ba", "4f", "1/3", "2/3", 0.096], ["Tm", "2a", 0, 0, 0], ["Ru", "4f", "1/3", "2/3", 0.6609], ["O", "6h", 0.5111, 0.0222, 0.25], ["O", "12k", 0.1746, 0.3492, 0.5872]], "relaxed_in": "r²SCAN", "starting_structure": "a measured one from the Crystallography Open Database"}, "ground_state": {"method": "r²SCAN", "program": "our DFT code", "energy_above_hull_meV_per_atom": 0, "magnetic_order_without_4f_moments": "antiferromagnetic"}, "notes_on_the_results": {"notes": ["At Ru the calculation gives a contact hyperfine field of size 42.4 T.", "By Löwdin's projections, Ru's d orbitals hold 6.10 electrons, and dxy + dx²−y² − (dxz + dyz)/2 − dz² is −0.24, with z along the axis of Vzz. These counts move charge from anions to cations, so they compare only between sites with like neighbours, and to about 0.03 electron. A positive imbalance makes Vzz more positive, but uneven p orbitals, which aren't counted, often outweigh it.", "The remaining notes are on the crystal's structure and ground state.", "Without a U, the gap in r²SCAN of a compound with moments on an open d shell can be several times too narrow.", "The ground state leaves out spin–orbit coupling, which is strong on Ru, and can change or remove the moments, and with them the order and any gap."]}, "run_times": {"this_property": ["Our DFT code, r²SCAN single point with electric field gradients (30 atoms, 147 k-points, spin-polarised): 47 s on 16 vCPUs (AMD EPYC).", "Our DFT code, r²SCAN single point (30 atoms, 147 k-points, spin-polarised): 56 s on 16 vCPUs (AMD EPYC).", "Together these used 27 vCPU-minutes."]}}